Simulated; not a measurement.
{"formula": "Ba2CrO5", "space_group": "I4mm", "property": "electric field gradients and quadrupole couplings", "method": {"name": "r²SCAN", "program": "dft", "known_error": "In our tests on 74 crystals, 83 quadrupole couplings of various elements lay typically 10% from the measured ones, and within 25% four times in five, though small ones can be far off."}, "notes": ["The gradients are for atoms at rest. Vzz is the tensor's principal value of largest size. A coupling is the size of eQVzz/h, for the isotope's tabulated quadrupole moment Q (Stone, IAEA, INDC(NDS)-0833, 2021). A site's number counts its element's sites in the structure's order.", "The remaining notes are on the crystal's structure and ground state.", "The gap in r²SCAN is typically 20 to 30% too narrow, by our tests."], "caution": "The crystal's structure or ground state is in some doubt; see the notes after the results.", "values": {"sites": {"Ba": {"Vzz_1e21_V_per_m2": -4.44, "asymmetry": 0.51, "isotope": "137Ba", "quadrupole_coupling_size_MHz": 25.4, "highest_NQR_line_MHz": 13.2}, "Cr": {"Vzz_1e21_V_per_m2": 6.02, "asymmetry": 0.0, "isotope": "53Cr", "quadrupole_coupling_size_MHz": 21.8, "highest_NQR_line_MHz": 10.9}, "O1": {"Vzz_1e21_V_per_m2": 2.98, "asymmetry": 0.0, "Vzz_axis": "along c (towards a neighbouring Cr)", "isotope": "17O", "quadrupole_coupling_size_MHz": 1.85, "highest_NQR_line_MHz": 0.554}, "O2": {"Vzz_1e21_V_per_m2": 6.28, "asymmetry": 0.52, "Vzz_axis": "at 28° to its shortest bond (to Cr)", "isotope": "17O", "quadrupole_coupling_size_MHz": 3.89, "highest_NQR_line_MHz": 1.11}}}, "structure": {"cell": {"a": 5.968, "c": 7.472}, "sites": [["Ba", "4b", 0, 0.5, 0], ["Cr", "2a", 0, 0, 0.2236], ["O", "2a", 0, 0, 0.0059], ["O", "8c", 0.2043, 0.2043, 0.2823]], "relaxed_in": "r²SCAN", "starting_structure": "a calculated one from the Alexandria database"}, "ground_state": {"method": "r²SCAN", "program": "dft", "energy_above_hull_meV_per_atom": 96, "magnetic_order": "none"}, "notes_on_the_results": {"notes": ["By Löwdin's projections, O1's p orbital along the axis of Vzz holds 1.48 electrons, and the two across it 1.58 each on average; O2's p orbital along the axis of Vzz holds 1.51 electrons, and the two across it 1.66 each on average. These counts move charge from anions to cations, so they compare only between sites with like neighbours, and to about 0.03 electron. In our tests an imbalance of under 0.2 electron followed the gradient poorly.", "The remaining notes are on the crystal's structure and ground state.", "Another structure of this formula, one from OQMD in space group C2/m, lies 88 meV per atom below the crystal."]}, "run_times": {"this_property": ["r²SCAN single point with electric field gradients (8 atoms, 7×7×7 k-mesh): 11 s on 4 vCPUs (AMD EPYC).", "r²SCAN single point (8 atoms, 7×7×7 k-mesh): 12 s on 4 vCPUs (AMD EPYC).", "Together these used 92 vCPU-seconds."]}}